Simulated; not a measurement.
{"material": "Sc₃CoC₄ on BeTe(001)", "family": "metallic compounds on III–V and II–VI semiconductors", "design": {"semiconductor": "BeTe", "face": "(001)", "contact": "Sc3CoC4"}, "name": "Sc₃CoC₄ on BeTe(001)", "semiconductor": "BeTe", "semiconductor_face": "(001)", "contact": "Sc3CoC4", "contact_structure": "relaxed from COD 4109719", "contact_space_group": "Immm", "spin": "none, so any magnetic order is left out", "terminating_element": null, "segregated_element": null, "method": "Periodic cells of alternating semiconductor and contact, each with two interfaces and its own orientation of the contact, which takes the strain. The learned potential PET-MAD chose each cell's endings and arrangement. Our DFT code then relaxed all but the semiconductor's middle in r²SCAN (PAW, 480 eV). A barrier joins r²SCAN's Fermi level to the bulk's HSE06 band edges through the electrostatic potential in that middle, with spin–orbit coupling in the valence edge. It and the interface energy are means of the cell's two interfaces. The interface energy is against the bulk semiconductor and the strained contact, whose strain energy is the learned potential's, at the chemical potentials given, which are in the middle of any range that is left free, and against the pure element for any added atoms. That with no reservoir has each cell at the potentials that favour it least, of those that the two crystals allow. A relaxation has settled once its forces are under 0.12 eV/Å and the next step promises under 0.03 eV, or once they are under 0.35 eV/Å and two steps have gained under 0.03 eV.", "check_against_measurements": {"summary": "This method failed its comparison with measurements on such contacts. Against 47 published barriers of cleanly laid contacts on III–V crystals, nearly all pure metals and two on an antimony-covered face, it was 0.30 eV off (root mean square), and 0.19 eV too low on average. The difference between two contacts on one crystal was 0.22 eV off, which is worse than the 0.17 eV of predicting none, though the difference between two semiconductors under one metal did beat that. These compounds, the ordered alloys and interface energies are unchecked. So these values are this method's, and aren't known to be a real contact's.", "properties": {}}, "notes": ["with one cell, the barrier is that of the arrangement found, and another search could give a different one", "every interface is clean and at 0 K; the search lets the outer 3 to 4 Å of each crystal mix, which for a reactive metal can take up most or all of the contact, as that may be only 11 Å thick", "the search is short and can miss the lowest arrangement, and the barriers have no image lowering or band bending", "the k-mesh is shifted to leave out the zone's centre, so states at a band's very edge aren't sampled; a negative barrier means that the Fermi level lies in the band, and its size is rough", "VASP supplied the band edges' small steps from the k-mesh to the true extrema, and the spin–orbit shift", "the comparison with measurements above has no II–VI crystal; in a separate one, electron barriers on ZnS, ZnTe and CdTe were nearly 0.4 eV too low"], "caution": "Some of these results are doubtful; see the notes after them.", "electron_barrier_eV": 0.9, "hole_barrier_eV": 1.51, "hse06_band_gap_eV": 2.41, "interface_energy_J_per_m2": 0.1, "interface_energy_with_no_reservoir_J_per_m2": 1.4, "values_are": "means over the cells", "cells_without_a_result": 0, "barrier_standard_error_eV": 0.14, "barrier_standard_error_is": "from the 0.14 eV by which such a contact's cells usually scatter", "chemical_potentials_against_the_elements_eV": {"Be": -0.47, "Te": -0.47, "Sc": -0.54, "Co": -1.63, "C": -0.41}, "cells": [{"contact_face": "(101)", "contact_strains_percent": [2.1, -2.2], "area_angstrom2": 80.1, "formula": "C36Be40Co9Sc36Te47", "electron_barrier_eV": 0.9, "hole_barrier_eV": 1.51, "interface_energy_J_per_m2": 0.1, "rough_electron_barriers_at_the_semiconductors_upper_and_lower_faces_from_the_field_in_its_middle_eV": [0.79, 1.01], "k_mesh": [4, 4, 1], "largest_force_eV_per_angstrom": 0.05, "relaxation_settled": true, "thickest_mixed_layer_angstrom": 0.0, "contact_atoms": 81, "contact_atoms_over_3.6_angstrom_from_the_semiconductors": 63, "structure_from_the_learned_potential": {"lattice_angstrom": [[4.002, 8.005, 0.0], [-8.005, 4.002, 0.0], [-4.392, 0.523, 37.602]], "species": ["Sc", "Sc", "Sc", "C", "C", "C", "C", "C", "C", "Co", "Co", "Co", "C", "C", "C", "C", "C", "C", "Sc", "Sc", "Sc", "Sc", "Sc", "Sc", "Sc", "Sc", "Sc", "Te", "Te", "Te", "Te", "Te", "Te", "Be", "Be", "Be", "Be", "Be", "Te", "Te", "Te", "Te", "Te", "Be", "Be", "Be", "Be", "Be", "Te", "Te", "Te", "Te", "Te", "Be", "Be", "Be", "Be", "Be", "Te", "Te", "Te", "Te", "Te", "Be", "Be", "Be", "Be", "Be", "Te", "Te", "Te", "Te", "Te", "Be", "Be", "Be", "Be", "Be", "Te", "Te", "Te", "Te", "Te", "Be", "Be", "Be", "Be", "Be", "Te", "Te", "Te", "Te", "Te", "Be", "Be", "Be", "Be", "Be", "Te", "Te", "Te", "Te", "Te", "Be", "Be", "Be", "Be", "Be", "Te", "Te", "Te", "Te", "Te", "Te", "Sc", "Sc", "Sc", "Sc", "Sc", "Sc", "Sc", "Sc", "Sc", "C", "C", "C", "C", "C", "C", "Co", "Co", "Co", "C", "C", "C", "C", "C", "C", "Sc", "Sc", "Sc", "Sc", "Sc", "Sc", "Sc", "Sc", "Sc", "C", "C", "C", "C", "C", "C", "Co", "Co", "Co", "C", "C", "C", "C", "C", "C", "Sc", "Sc", "Sc", "Sc", "Sc", "Sc"], "cartesian_positions_angstrom": [[-6.391, 6.641, -16.485], [-2.369, 7.988, -16.463], [-2.406, 1.282, -16.458], [-3.774, 9.845, -15.897], [1.604, 4.97, -15.894], [0.216, 4.495, -15.889], [-2.374, 10.29, -15.857], [-2.409, 3.64, -15.854], [-3.784, 3.166, -15.813], [2.461, 6.752, -15.444], [-1.546, 5.418, -15.368], [-5.521, 4.079, -15.352], [-7.28, 4.993, -14.963], [-0.684, 0.485, -14.931], [-4.692, 5.863, -14.929], [-3.28, 6.329, -14.912], [-0.686, 7.197, -14.913], [0.737, 7.634, -14.872], [-0.694, 2.794, -14.72], [-4.682, 8.186, -14.708], [-0.646, 9.508, -14.588], [-3.332, 10.929, -13.905], [0.592, 5.528, -13.893], [-3.362, 4.264, -13.794], [-6.159, 5.865, -13.191], [-2.138, 7.202, -13.175], [2.0, 8.293, -13.088], [-4.925, 9.09, -12.108], [-0.911, 2.99, -12.025], [-0.329, 9.939, -11.769], [-3.892, 5.68, -11.256], [-7.389, 4.043, -11.225], [-0.09, 6.362, -11.217], [-2.217, 2.075, -10.084], [-2.023, 10.278, -9.953], [1.863, 5.88, -9.937], [-5.923, 5.712, -9.875], [-2.029, 6.085, -9.784], [2.024, 8.027, -8.62], [1.932, 3.866, -8.602], [-2.102, 8.16, -8.57], [-2.015, 3.981, -8.499], [-5.85, 3.97, -8.238], [-0.017, 8.035, -7.159], [-4.064, 8.021, -7.114], [-0.005, 3.955, -7.097], [3.988, 8.019, -7.064], [-3.873, 4.0, -6.915], [0.027, 9.962, -5.642], [-3.984, 6.049, -5.648], [-4.04, 10.004, -5.687], [-0.006, 1.997, -5.66], [-0.005, 6.007, -5.738], [2.001, 6.004, -4.245], [-2.001, 2.001, -4.245], [-2.001, 6.004, -4.245], [-2.001, 10.006, -4.245], [-6.004, 6.004, -4.245], [2.001, 8.005, -2.83], [-2.001, 4.002, -2.83], [-2.001, 8.005, -2.83], [-6.004, 4.002, -2.83], [-6.004, 8.005, -2.83], [-4.002, 8.005, -1.415], [0.0, 0.0, -1.415], [0.0, 4.002, -1.415], [0.0, 8.005, -1.415], [-4.002, 4.002, -1.415], [-4.002, 10.006, 0.0], [0.0, 2.001, 0.0], [0.0, 6.004, 0.0], [0.0, 10.006, 0.0], [-4.002, 6.004, 0.0], [-2.001, 6.004, 1.415], [-2.001, 10.006, 1.415], [-6.004, 6.004, 1.415], [2.001, 6.004, 1.415], [-2.001, 2.001, 1.415], [-2.001, 8.005, 2.83], [-6.004, 4.002, 2.83], [-6.004, 8.005, 2.83], [2.001, 8.005, 2.83], [-2.001, 4.002, 2.83], [0.0, 4.002, 4.245], [0.0, 8.005, 4.245], [-4.002, 4.002, 4.245], [-4.002, 8.005, 4.245], [4.002, 8.005, 4.245], [-0.008, 6.012, 5.638], [0.028, 10.015, 5.713], [-4.042, 5.993, 5.654], [-3.957, 10.017, 5.676], [-0.026, 1.976, 5.688], [-2.041, 5.956, 6.993], [2.021, 6.069, 6.992], [-6.034, 5.953, 7.069], [-1.966, 10.052, 7.118], [-1.985, 1.988, 7.159], [1.876, 4.058, 8.338], [-1.937, 7.927, 8.41], [-2.022, 4.052, 8.556], [2.055, 7.937, 8.593], [-5.969, 4.034, 8.662], [-4.056, 7.984, 9.387], [0.008, 7.723, 9.927], [-0.005, 4.245, 9.92], [-3.938, 3.709, 10.056], [0.03, 0.247, 10.066], [-0.148, 9.585, 11.314], [-0.104, 2.359, 11.318], [-4.407, 7.869, 11.595], [0.328, 6.046, 11.803], [-3.438, 11.216, 12.265], [-3.295, 4.713, 12.257], [-2.041, 7.447, 13.294], [2.042, 8.819, 13.3], [-5.952, 6.054, 13.336], [-0.754, 3.658, 13.975], [-0.734, 10.372, 14.042], [-4.704, 9.041, 14.066], [0.573, 6.415, 14.725], [-7.44, 3.776, 14.912], [-3.428, 5.093, 14.917], [0.591, 8.739, 15.047], [-0.822, 8.268, 15.046], [-0.825, 1.618, 15.065], [0.595, 2.079, 15.096], [-3.409, 7.407, 15.111], [-4.823, 6.935, 15.115], [1.437, 3.85, 15.485], [-2.551, 9.166, 15.556], [-2.557, 2.49, 15.551], [-0.312, 4.757, 15.964], [2.28, 5.638, 16.01], [-1.688, 4.277, 16.026], [-5.706, 2.945, 16.054], [-4.318, 3.4, 16.062], [-4.331, 10.084, 16.075], [-1.681, 6.627, 16.617], [2.265, 7.946, 16.622], [-5.712, 5.288, 16.655], [-4.404, 8.013, 17.207], [-0.394, 9.341, 17.203], [-0.383, 2.675, 17.187], [-3.097, 10.769, 17.905], [-3.081, 4.099, 17.893], [0.909, 5.432, 17.858], [-0.477, 0.644, 18.47], [-4.473, 5.98, 18.478], [-0.47, 7.31, 18.463], [-3.113, 6.431, 18.467], [0.894, 7.759, 18.474], [-7.121, 5.099, 18.486], [-2.237, 1.55, 18.869], [-6.248, 6.886, 18.895], [-2.241, 8.214, 18.894], [-1.367, 3.338, 19.28], [-5.383, 8.684, 19.285], [-1.373, 10.009, 19.306], [-4.019, 9.13, 19.305], [-4.018, 2.461, 19.282], [-0.008, 3.792, 19.289], [2.611, 7.011, 19.896], [-5.402, 4.341, 19.88], [-1.382, 5.674, 19.863], [-4.102, 7.091, 20.571], [-0.071, 8.43, 20.563], [-0.092, 1.763, 20.579]]}, "structure_relaxed_in_r2scan": {"lattice_angstrom": [[4.002, 8.005, 0.0], [-8.005, 4.002, 0.0], [-4.399, 0.469, 37.67]], "species": ["Sc", "Sc", "Sc", "C", "C", "C", "C", "C", "C", "Co", "Co", "Co", "C", "C", "C", "C", "C", "C", "Sc", "Sc", "Sc", "Sc", "Sc", "Sc", "Sc", "Sc", "Sc", "Te", "Te", "Te", "Te", "Te", "Te", "Be", "Be", "Be", "Be", "Be", "Te", "Te", "Te", "Te", "Te", "Be", "Be", "Be", "Be", "Be", "Te", "Te", "Te", "Te", "Te", "Be", "Be", "Be", "Be", "Be", "Te", "Te", "Te", "Te", "Te", "Be", "Be", "Be", "Be", "Be", "Te", "Te", "Te", "Te", "Te", "Be", "Be", "Be", "Be", "Be", "Te", "Te", "Te", "Te", "Te", "Be", "Be", "Be", "Be", "Be", "Te", "Te", "Te", "Te", "Te", "Be", "Be", "Be", "Be", "Be", "Te", "Te", "Te", "Te", "Te", "Be", "Be", "Be", "Be", "Be", "Te", "Te", "Te", "Te", "Te", "Te", "Sc", "Sc", "Sc", "Sc", "Sc", "Sc", "Sc", "Sc", "Sc", "C", "C", "C", "C", "C", "C", "Co", "Co", "Co", "C", "C", "C", "C", "C", "C", "Sc", "Sc", "Sc", "Sc", "Sc", "Sc", "Sc", "Sc", "Sc", "C", "C", "C", "C", "C", "C", "Co", "Co", "Co", "C", "C", "C", "C", "C", "C", "Sc", "Sc", "Sc", "Sc", "Sc", "Sc"], "cartesian_positions_angstrom": [[-6.377, 6.658, -16.485], [-2.37, 8.002, -16.468], [-2.394, 1.299, -16.468], [-3.76, 9.878, -15.904], [1.603, 5.008, -15.907], [0.235, 4.538, -15.904], [-2.386, 10.333, -15.891], [-2.411, 3.665, -15.875], [-3.768, 3.198, -15.827], [2.476, 6.759, -15.4], [-1.531, 5.425, -15.355], [-5.514, 4.089, -15.346], [-7.279, 4.981, -14.994], [-0.655, 0.5, -14.976], [-4.663, 5.869, -14.96], [-3.283, 6.327, -14.937], [-0.657, 7.196, -14.948], [0.733, 7.642, -14.917], [-0.672, 2.816, -14.708], [-4.673, 8.199, -14.675], [-0.658, 9.516, -14.574], [-3.335, 10.894, -13.892], [0.628, 5.523, -13.881], [-3.347, 4.261, -13.793], [-6.176, 5.894, -13.183], [-2.146, 7.258, -13.168], [2.0, 8.386, -13.078], [-4.905, 8.977, -12.034], [-0.868, 3.027, -12.004], [-0.34, 9.931, -11.744], [-3.875, 5.618, -11.25], [-7.458, 4.029, -11.218], [-0.074, 6.376, -11.186], [-2.229, 2.053, -10.122], [-2.047, 10.266, -9.998], [1.876, 5.862, -9.938], [-5.938, 5.714, -9.915], [-2.026, 6.07, -9.78], [2.019, 8.008, -8.59], [1.924, 3.857, -8.571], [-2.111, 8.145, -8.548], [-2.022, 3.965, -8.483], [-5.871, 3.966, -8.261], [-0.017, 8.022, -7.151], [-4.068, 8.012, -7.107], [-0.016, 3.947, -7.089], [3.98, 8.013, -7.067], [-3.897, 3.996, -6.936], [0.021, 9.964, -5.631], [-3.988, 6.037, -5.634], [-4.037, 10.003, -5.668], [-0.005, 1.99, -5.643], [-0.012, 6.001, -5.712], [2.001, 6.004, -4.245], [-2.001, 2.001, -4.245], [-2.001, 6.004, -4.245], [-2.001, 10.006, -4.245], [-6.004, 6.004, -4.245], [2.001, 8.005, -2.83], [-2.001, 4.002, -2.83], [-2.001, 8.005, -2.83], [-6.004, 4.002, -2.83], [-6.004, 8.005, -2.83], [-4.002, 8.005, -1.415], [0.0, 0.0, -1.415], [0.0, 4.002, -1.415], [0.0, 8.005, -1.415], [-4.002, 4.002, -1.415], [-4.002, 10.006, 0.0], [0.0, 2.001, 0.0], [0.0, 6.004, 0.0], [0.0, 10.006, 0.0], [-4.002, 6.004, 0.0], [-2.001, 6.004, 1.415], [-2.001, 10.006, 1.415], [-6.004, 6.004, 1.415], [2.001, 6.004, 1.415], [-2.001, 2.001, 1.415], [-2.001, 8.005, 2.83], [-6.004, 4.002, 2.83], [-6.004, 8.005, 2.83], [2.001, 8.005, 2.83], [-2.001, 4.002, 2.83], [0.0, 4.002, 4.245], [0.0, 8.005, 4.245], [-4.002, 4.002, 4.245], [-4.002, 8.005, 4.245], [4.002, 8.005, 4.245], [-0.005, 6.012, 5.626], [0.03, 10.022, 5.695], [-4.039, 5.999, 5.637], [-3.958, 10.018, 5.658], [-0.018, 1.981, 5.668], [-2.039, 5.964, 6.992], [2.024, 6.066, 6.996], [-6.029, 5.967, 7.067], [-1.964, 10.058, 7.111], [-1.974, 1.993, 7.151], [1.877, 4.061, 8.334], [-1.931, 7.94, 8.383], [-2.015, 4.058, 8.532], [2.074, 7.956, 8.559], [-5.96, 4.05, 8.636], [-4.048, 7.987, 9.382], [0.037, 7.756, 9.912], [-0.011, 4.274, 9.95], [-3.932, 3.726, 10.067], [0.055, 0.282, 10.075], [-0.139, 9.613, 11.272], [-0.106, 2.371, 11.302], [-4.359, 7.884, 11.578], [0.328, 6.092, 11.691], [-3.432, 11.222, 12.232], [-3.288, 4.737, 12.231], [-2.037, 7.384, 13.306], [2.052, 8.795, 13.291], [-5.961, 6.033, 13.327], [-0.794, 3.683, 13.981], [-0.749, 10.399, 14.03], [-4.704, 9.054, 14.059], [0.558, 6.409, 14.7], [-7.458, 3.771, 14.879], [-3.437, 5.09, 14.899], [0.565, 8.745, 15.088], [-0.816, 8.287, 15.086], [-0.824, 1.629, 15.106], [0.562, 2.083, 15.129], [-3.437, 7.408, 15.145], [-4.82, 6.949, 15.145], [1.423, 3.863, 15.464], [-2.567, 9.182, 15.526], [-2.576, 2.502, 15.529], [-0.324, 4.73, 15.998], [2.287, 5.622, 16.018], [-1.683, 4.26, 16.056], [-5.701, 2.933, 16.059], [-4.33, 3.378, 16.078], [-4.34, 10.062, 16.09], [-1.694, 6.619, 16.621], [2.26, 7.942, 16.626], [-5.727, 5.286, 16.65], [-4.409, 7.995, 17.25], [-0.398, 9.323, 17.248], [-0.39, 2.658, 17.235], [-3.104, 10.755, 17.921], [-3.089, 4.084, 17.917], [0.902, 5.422, 17.889], [-0.483, 0.627, 18.513], [-4.479, 5.962, 18.508], [-0.476, 7.296, 18.496], [-3.118, 6.418, 18.5], [0.889, 7.748, 18.501], [-7.126, 5.084, 18.513], [-2.241, 1.533, 18.913], [-6.253, 6.869, 18.922], [-2.248, 8.201, 18.921], [-1.368, 3.315, 19.322], [-5.384, 8.66, 19.315], [-1.377, 9.989, 19.326], [-4.017, 9.105, 19.337], [-4.017, 2.44, 19.322], [-0.008, 3.77, 19.324], [2.609, 6.978, 19.93], [-5.402, 4.312, 19.918], [-1.389, 5.652, 19.907], [-4.105, 7.075, 20.584], [-0.081, 8.413, 20.572], [-0.095, 1.742, 20.594]]}}], "notes_on_the_results": {"notes": ["in cell 1 the two interfaces together are rich in the semiconductor's anions, as the search could choose among a face's endings and add atoms; a real contact with fewer to draw on could have another barrier", "the search could add or remove atoms at the chemical potentials given, as if from a reservoir, and the interface energy includes what that gained; had the two crystals been their only source, with pure elements left over, the same cells would give 1.40 J/m², or less if those elements reacted in turn"]}, "run_times": ["structure search with the learned potential PET-MAD, 4 runs (145 to 225 atoms): 917 to 1,737 s each on 16 vCPUs (AMD EPYC).", "r²SCAN relaxation in our DFT code (168 atoms): 244 s on 16 vCPUs (AMD EPYC).", "r²SCAN single point in our DFT code (168 atoms): 1,877 s on 16 vCPUs (AMD EPYC)."]}